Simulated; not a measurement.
{"formula": "PdPt2Zn3", "space_group": "P4/mmm", "property": "relaxed structure and formation energy", "method": {"name": "r²SCAN", "program": "our DFT code", "known_error": "On alloys and other crystals with few anions or none in our tests, it missed measured formation enthalpies by 0.05 eV per atom and volumes by 1.5% on average. Its competing phases and elements may have used any of our builds. Put on one zero, their energies agreed within 0.13 meV per atom in nine of ten, but about one magnetic run in fifty ended in another state."}, "notes": ["A learned potential took the relaxation's first steps, and DFT finished it. No distortion of lower symmetry was looked for, except any that an order of spins or orbitals brings, so the crystal may be unstable against one.", "The values with spin–orbit coupling rest on a further run, with no atom moved. All the others leave it out. In our tests on six compounds, our DFT code and VASP differed by 0.01 eV per atom on average in the coupling's effect on the formation energy.", "The hull is built from a list of measured and predicted phases of these elements, in the same method. Most of those were relaxed by a learned potential and then loosely by DFT, which in a few left the potential's cell as it was.", "In our tests the cohesive energies of 22 transition metals missed by 0.4 eV per atom on average, and a compound carries its elements' errors in proportion.", "The states at the Fermi level are averaged over about 0.1 eV.", "A label such as Zn1 counts that element's sites, in the structure's order.", "The formation energy is relative to fcc Pd (ferromagnetic in r²SCAN, unlike the real metal; the moments lower that metal by about 10 meV per Pd atom), fcc Pt and hcp Zn.", "Our list of phases has no other structure of this formula, so none was compared."], "structure": {"cell": {"a": 2.868, "c": 10.259}, "sites": [["Pd", "1a", 0, 0, 0], ["Pt", "2g", 0, 0, 0.3313], ["Zn", "1d", 0.5, 0.5, 0.5], ["Zn", "2h", 0.5, 0.5, 0.1649]], "relaxed_in": "r²SCAN", "before_relaxation": {"source": "a calculated one from the Alexandria database", "space_group": "P4/mmm", "cell": {"a": 2.885, "c": 10.48}, "sites": [["Pd", "1a", 0, 0, 0], ["Pt", "2g", 0, 0, 0.3315], ["Zn", "1d", 0.5, 0.5, 0.5], ["Zn", "2h", 0.5, 0.5, 0.1651]]}}, "values": {"formation_energy_eV_per_atom": -0.623, "energy_above_hull_meV_per_atom": 5, "cohesive_energy_eV_per_atom": 3.94, "band_gap_eV": 0.0, "states_at_fermi_level_per_eV_per_atom": 0.2, "unenhanced_sommerfeld_coefficient_mJ_per_K2_per_mol_of_atoms": 0.47, "density_g_per_cm3": 13.63, "volume_Å3_per_atom": 14.06, "magnetic_order": "none", "formation_energy_with_spin_orbit_eV_per_atom": -0.599, "band_gap_with_spin_orbit_eV": 0.0, "states_at_fermi_level_with_spin_orbit_per_eV_per_atom": 0.2, "dimensions_of_bonding": 3, "is_polar": false, "nearest_neighbours_Å": {"Pd–Zn": 2.64, "Pt–Zn": 2.65}, "neighbours": {"Pd": "8 Zn at 2.64 Å and 4 Pd at 2.87 Å [cuboctahedron]", "Pt": "8 Zn (4 at 2.65 and 4 at 2.67 Å) and 4 Pt at 2.87 Å [cuboctahedron]", "Zn1": "8 Pt at 2.67 Å and 4 Zn at 2.87 Å [cuboctahedron]", "Zn2": "4 Pd at 2.64 Å, 4 Pt at 2.65 Å and 4 Zn at 2.87 Å [cuboctahedron]"}, "shortest_distances_of_other_pairs_Å": {"Pd–Pt": 3.4}, "lowest_mixture_of_other_formulas": [{"formula": "PdPt3Zn4", "space_group": "I4/mmm", "share_of_atoms": 0.667, "formation_energy_eV_per_atom": -0.628, "structure_is_by_analogy": true}, {"formula": "PdPtZn2", "space_group": "I4/mmm", "share_of_atoms": 0.333, "formation_energy_eV_per_atom": -0.626, "structure_is_from": "our own calculations"}], "energy_above_that_mixture_meV_per_atom": 5}, "notes_on_the_results": {"notes": ["The relaxed crystal is itself among the listed phases, one from Alexandria.", "No lower state came from starting with parallel spins."]}, "run_times": {"relaxation_and_ground_state": ["The learned potential PET-MAD, first guess at the structure, which DFT may not use (6 atoms): 12 s on 4 vCPUs (AMD EPYC).", "Our DFT code, r²SCAN single point, 5 runs (6 atoms): from 6 s (392 k-points, light settings) to 11 s (1,014 k-points) on 4 vCPUs (AMD EPYC), summing to 43 s.", "Our DFT code, r²SCAN relaxation (6 atoms, 486 k-points, 8 steps): 19 s on 4 vCPUs (AMD EPYC).", "Our DFT code, r²SCAN relaxation (6 atoms, 1,014 k-points, 6 steps): 8 s on 16 vCPUs (AMD EPYC).", "Our DFT code, r²SCAN single point with band energies (6 atoms, 512 k-points, bands at 256 k-points): 17 s on 4 vCPUs (AMD EPYC).", "Our DFT code, r²SCAN single point with density of states (6 atoms, 200 k-points, 1,600-point k-mesh for the density of states): 10 s on 4 vCPUs (AMD EPYC).", "Our DFT code, r²SCAN+SOC single point with density of states (6 atoms, 200 k-points, 1,600-point k-mesh for the density of states): 13 s on 16 vCPUs (AMD EPYC).", "Together these used 12 vCPU-minutes."]}}